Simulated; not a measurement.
{"material": "Si₀.₆₂₅Ge₀.₃₇₅/Si on Ge(001)", "family": "junctions of silicon, germanium and tin", "design": {"substrate": "Ge", "face": "001", "first": "Si0.625Ge0.375", "second": "Si"}, "junction": "Si₀.₆₂₅Ge₀.₃₇₅/Si on Ge(001)", "substrate": "Ge", "face": "001", "method": "VASP. Each layer is strained to the substrate's lattice and relaxed in r²SCAN+rVV10. Its band edges are HSE06's, plus the shift that spin–orbit coupling gives the valence edge in r²SCAN. A superlattice of the two, relaxed in r²SCAN, lines them up. An alloy's conduction edge is the centre of its lowest unfolded valley. Its valence edge comes from the centre of its cell's three top levels, split again by the standard three-band formula, with its parents' calculated splitting under this strain and the cell's own strength of spin–orbit coupling.", "check_against_measurements": {"summary": "Against 19 measured junctions on (001), the barrier for holes missed by 0.10 eV on average, which passed narrowly. Most were measured by only one laboratory each, 17 have pure silicon as one side, and only three differ in tin, by up to 10%. The four barriers for electrons all join silicon to alloys with at most 35% germanium, so those in germanium-rich or tin alloys are unchecked, as are junctions of germanium with its tin alloys, the (110) face and the gaps.", "properties": {"barrier for holes": {"bar": "met", "least_change_taken_as_resolved": "0.2 eV"}, "barrier for electrons": {"bar": "missed, with only four measured junctions against the six needed, though those were 0.05 eV off on average", "least_change_taken_as_resolved": "0.2 eV"}}}, "limits": "The atoms are at rest and the interfaces abrupt. Each layer is taken as coherent and uniform, whether or not it could be grown so. This method's gaps are mostly too small, by up to about 0.3 eV in cubic III–V compounds, 0.5 in cubic II–VI ones and 0.9 in ZnO, so it can close a narrow gap that is really open. Against the centre of the top levels in cells of 256 atoms, in r²SCAN without spin–orbit coupling, an alloy's valence edge was mostly within 0.04 eV, but up to 0.12 too low in alloys of very unlike anions, whose highest, partly localised level lay up to 0.18 above it. The small cell also mixes the valleys, so the conduction edge can lie 0.3 eV above the cell's lowest level, and is then uncertain by about 0.1.", "definition": "A barrier is the step in energy that a carrier meets in passing from the first layer into the second, as the mean of the superlattice's two interfaces. For electrons it is the second layer's conduction edge less the first's, and for holes the first layer's valence edge less the second's.", "barriers_eV": {"HSE06": {"electrons": -0.314, "holes": 0.169}, "HSE06 with spin–orbit coupling": {"electrons": -0.314, "holes": 0.18}}, "alignment_as_calculated": "of type II, with electrons in the second layer and holes in the first, whose edges lie 0.29 eV apart, though its smaller barrier is near enough to zero for the method's error to change the type", "first_layer": {"material": "Si0.625Ge0.375", "cell": "one special quasirandom structure of 32 atoms", "unstrained_a_by_Vegards_law_A": 5.514, "mean_strain_in_plane_percent": 2.47, "strain_along_growth_axis_percent": -2.09, "mean_tensile_stress_in_plane_GPa": 4.1, "mean_bond_lengths_A": {"Ge–Ge": 2.461, "Si–Ge": 2.419, "Si–Si": 2.384}, "band_gap_eV": {"HSE06": 0.614, "HSE06 with spin–orbit coupling": 0.602}, "HSE06_valleys_above_conduction_edge_eV": {"Δ": [0.44, 0.43, 0.0], "X": [0.53, 0.51, 0.18], "L": [0.66, 0.67, 0.66, 0.66], "Γ": [1.73]}, "splitting_of_top_two_valence_bands_from_its_parents_under_this_strain_eV": 0.281, "small_cells_own_highest_level_above_the_valence_edge_eV": -0.002, "structure_before_relaxing": {"cell_A": [[7.99, 0.0, 0.0], [0.0, 7.99, 0.0], [0.0, 0.0, 10.778]], "symbols": ["Si", "Si", "Si", "Si", "Si", "Si", "Si", "Ge", "Si", "Si", "Si", "Si", "Si", "Si", "Ge", "Ge", "Ge", "Si", "Si", "Si", "Ge", "Si", "Ge", "Ge", "Ge", "Ge", "Ge", "Si", "Ge", "Ge", "Si", "Si"], "positions_A": [[0.0, 0.0, 0.674], [1.998, 0.0, 2.021], [1.998, 1.998, 3.368], [0.0, 1.998, 4.716], [0.0, 0.0, 6.063], [1.998, 0.0, 7.41], [1.998, 1.998, 8.757], [0.0, 1.998, 10.105], [0.0, 3.995, 0.674], [1.998, 3.995, 2.021], [1.998, 5.993, 3.368], [0.0, 5.993, 4.716], [0.0, 3.995, 6.063], [1.998, 3.995, 7.41], [1.998, 5.993, 8.757], [0.0, 5.993, 10.105], [3.995, 0.0, 0.674], [5.993, 0.0, 2.021], [5.993, 1.998, 3.368], [3.995, 1.998, 4.716], [3.995, 0.0, 6.063], [5.993, 0.0, 7.41], [5.993, 1.998, 8.757], [3.995, 1.998, 10.105], [3.995, 3.995, 0.674], [5.993, 3.995, 2.021], [5.993, 5.993, 3.368], [3.995, 5.993, 4.716], [3.995, 3.995, 6.063], [5.993, 3.995, 7.41], [5.993, 5.993, 8.757], [3.995, 5.993, 10.105]]}, "structure_after_relaxing": {"cell_A": [[7.99, 0.0, 0.0], [0.0, 7.99, 0.0], [0.0, 0.0, 10.797]], "symbols": ["Si", "Si", "Si", "Si", "Si", "Si", "Si", "Ge", "Si", "Si", "Si", "Si", "Si", "Si", "Ge", "Ge", "Ge", "Si", "Si", "Si", "Ge", "Si", "Ge", "Ge", "Ge", "Ge", "Ge", "Si", "Ge", "Ge", "Si", "Si"], "positions_A": [[0.008, 0.004, 0.729], [1.972, -0.007, 2.062], [1.987, 1.993, 3.374], [0.004, 1.99, 4.73], [0.008, -0.002, 6.07], [1.971, 0.024, 7.406], [1.982, 1.993, 8.725], [0.039, 1.991, 10.151], [0.029, 3.993, 0.702], [1.972, 4.003, 2.059], [1.983, 5.997, 3.38], [0.038, 5.998, 4.751], [0.028, 3.995, 6.043], [1.971, 3.97, 7.405], [2.008, 5.997, 8.746], [-0.019, 6.001, 10.157], [3.988, -0.022, 0.706], [6.019, 0.025, 2.043], [6.003, 1.972, 3.4], [3.991, 1.988, 4.676], [3.986, 0.003, 6.061], [6.018, -0.029, 7.402], [6.009, 1.972, 8.751], [3.959, 1.99, 10.093], [3.966, 4.019, 0.676], [6.019, 3.968, 2.04], [6.008, 6.018, 3.408], [3.959, 6.0, 4.698], [3.964, 3.99, 6.032], [6.018, 4.026, 7.401], [5.982, 6.019, 8.773], [4.012, 6.002, 10.101]]}}, "second_layer": {"material": "Si", "cell": "four atoms", "unstrained_a_by_Vegards_law_A": 5.432, "mean_strain_in_plane_percent": 4.01, "strain_along_growth_axis_percent": -3.08, "mean_tensile_stress_in_plane_GPa": 6.6, "mean_bond_lengths_A": {"Si–Si": 2.392}, "band_gap_eV": {"HSE06": 0.469, "HSE06 with spin–orbit coupling": 0.469}, "HSE06_valleys_above_conduction_edge_eV": {"Δ": [0.65, 0.65, -0.0], "X": [0.78, 0.78, 0.22], "L": [1.11, 1.11, 1.11, 1.11], "Γ": [2.34]}, "r2SCAN_splitting_of_top_two_valence_bands_eV": 0.465, "structure_before_relaxing": {"cell_A": [[3.995, 0.0, 0.0], [0.0, 3.995, 0.0], [0.0, 0.0, 5.235]], "symbols": ["Si", "Si", "Si", "Si"], "positions_A": [[0.0, 0.0, 0.654], [1.998, 0.0, 1.963], [1.998, 1.998, 3.272], [0.0, 1.998, 4.58]]}, "structure_after_relaxing": {"cell_A": [[3.995, 0.0, 0.0], [0.0, 3.995, 0.0], [0.0, 0.0, 5.265]], "symbols": ["Si", "Si", "Si", "Si"], "positions_A": [[-0.0, 0.0, 0.658], [1.998, -0.0, 1.974], [1.998, 1.998, 3.29], [0.0, 1.998, 4.607]]}}, "superlattice_before_relaxing": {"cell_A": [[7.99, 0.0, 0.0], [0.0, 7.99, 0.0], [0.0, 0.0, 31.99]], "symbols": ["Si", "Si", "Si", "Si", "Si", "Si", "Si", "Ge", "Si", "Si", "Si", "Si", "Si", "Si", "Ge", "Ge", "Ge", "Si", "Si", "Si", "Ge", "Si", "Ge", "Ge", "Ge", "Ge", "Ge", "Si", "Ge", "Ge", "Si", "Si", "Si", "Si", "Si", "Si", "Si", "Si", "Si", "Si", "Ge", "Si", "Si", "Si", "Ge", "Ge", "Ge", "Si", "Si", "Si", "Si", "Si", "Si", "Si", "Si", "Si", "Si", "Si", "Si", "Si", "Si", "Si", "Si", "Si", "Si", "Si", "Si", "Si", "Si", "Si", "Si", "Si", "Si", "Si", "Si", "Si", "Si", "Si", "Si", "Si", "Si", "Si", "Si", "Si", "Si", "Si", "Si", "Si", "Si", "Si", "Si", "Si", "Si", "Si", "Si", "Si"], "positions_A": [[0.008, 0.004, 0.729], [1.972, 7.983, 2.062], [1.987, 1.993, 3.374], [0.004, 1.99, 4.73], [0.008, 7.988, 6.07], [1.971, 0.024, 7.406], [1.982, 1.993, 8.725], [0.039, 1.991, 10.151], [0.029, 3.993, 0.702], [1.972, 4.003, 2.059], [1.983, 5.997, 3.38], [0.038, 5.998, 4.751], [0.028, 3.995, 6.043], [1.971, 3.97, 7.405], [2.008, 5.997, 8.746], [7.971, 6.001, 10.157], [3.988, 7.968, 0.706], [6.019, 0.025, 2.043], [6.003, 1.972, 3.4], [3.991, 1.988, 4.676], [3.986, 0.003, 6.061], [6.018, 7.962, 7.402], [6.009, 1.972, 8.751], [3.959, 1.99, 10.093], [3.966, 4.019, 0.676], [6.019, 3.968, 2.04], [6.008, 6.018, 3.408], [3.959, 6.0, 4.698], [3.964, 3.99, 6.032], [6.018, 4.026, 7.401], [5.982, 6.019, 8.773], [4.012, 6.002, 10.101], [0.008, 0.004, 11.526], [1.972, 7.983, 12.859], [1.987, 1.993, 14.171], [0.004, 1.99, 15.527], [0.029, 3.993, 11.499], [1.972, 4.003, 12.856], [1.983, 5.997, 14.177], [0.038, 5.998, 15.548], [3.988, 7.968, 11.503], [6.019, 0.025, 12.84], [6.003, 1.972, 14.197], [3.991, 1.988, 15.473], [3.966, 4.019, 11.473], [6.019, 3.968, 12.837], [6.008, 6.018, 14.205], [3.959, 6.0, 15.495], [7.99, 7.99, 16.854], [1.998, 7.99, 18.17], [1.998, 1.998, 19.486], [7.99, 1.998, 20.802], [7.99, 7.99, 22.118], [1.998, 7.99, 23.434], [1.998, 1.998, 24.751], [7.99, 1.998, 26.067], [7.99, 7.99, 27.383], [1.998, 7.99, 28.699], [1.998, 1.998, 30.015], [7.99, 1.998, 31.331], [7.99, 3.995, 16.854], [1.998, 3.995, 18.17], [1.998, 5.993, 19.486], [7.99, 5.993, 20.802], [7.99, 3.995, 22.118], [1.998, 3.995, 23.434], [1.998, 5.993, 24.751], [7.99, 5.993, 26.067], [7.99, 3.995, 27.383], [1.998, 3.995, 28.699], [1.998, 5.993, 30.015], [7.99, 5.993, 31.331], [3.995, 7.99, 16.854], [5.993, 7.99, 18.17], [5.993, 1.998, 19.486], [3.995, 1.998, 20.802], [3.995, 7.99, 22.118], [5.993, 7.99, 23.434], [5.993, 1.998, 24.751], [3.995, 1.998, 26.067], [3.995, 7.99, 27.383], [5.993, 7.99, 28.699], [5.993, 1.998, 30.015], [3.995, 1.998, 31.331], [3.995, 3.995, 16.854], [5.993, 3.995, 18.17], [5.993, 5.993, 19.486], [3.995, 5.993, 20.802], [3.995, 3.995, 22.118], [5.993, 3.995, 23.434], [5.993, 5.993, 24.751], [3.995, 5.993, 26.067], [3.995, 3.995, 27.383], [5.993, 3.995, 28.699], [5.993, 5.993, 30.015], [3.995, 5.993, 31.331]]}, "superlattice_after_relaxing": {"cell_A": [[7.99, 0.0, 0.0], [0.0, 7.99, 0.0], [0.0, 0.0, 31.99]], "symbols": ["Si", "Si", "Si", "Si", "Si", "Si", "Si", "Ge", "Si", "Si", "Si", "Si", "Si", "Si", "Ge", "Ge", "Ge", "Si", "Si", "Si", "Ge", "Si", "Ge", "Ge", "Ge", "Ge", "Ge", "Si", "Ge", "Ge", "Si", "Si", "Si", "Si", "Si", "Si", "Si", "Si", "Si", "Si", "Ge", "Si", "Si", "Si", "Ge", "Ge", "Ge", "Si", "Si", "Si", "Si", "Si", "Si", "Si", "Si", "Si", "Si", "Si", "Si", "Si", "Si", "Si", "Si", "Si", "Si", "Si", "Si", "Si", "Si", "Si", "Si", "Si", "Si", "Si", "Si", "Si", "Si", "Si", "Si", "Si", "Si", "Si", "Si", "Si", "Si", "Si", "Si", "Si", "Si", "Si", "Si", "Si", "Si", "Si", "Si", "Si"], "positions_A": [[0.003, 0.006, 0.692], [1.963, 7.993, 2.044], [1.982, 1.991, 3.372], [0.003, 1.989, 4.73], [0.008, 7.987, 6.068], [1.971, 0.024, 7.404], [1.981, 1.993, 8.724], [0.041, 1.99, 10.159], [0.03, 3.99, 0.672], [1.964, 3.993, 2.052], [1.98, 5.999, 3.362], [0.04, 5.999, 4.745], [0.03, 3.996, 6.04], [1.971, 3.97, 7.403], [2.008, 5.998, 8.747], [7.972, 6.002, 10.164], [3.992, 7.993, 0.701], [6.027, 0.024, 2.034], [6.008, 1.971, 3.392], [3.992, 1.988, 4.667], [3.986, 0.003, 6.056], [6.018, 7.96, 7.401], [6.01, 1.971, 8.753], [3.957, 1.989, 10.095], [3.964, 3.993, 0.679], [6.028, 3.969, 2.032], [6.01, 6.019, 3.401], [3.957, 6.0, 4.686], [3.963, 3.99, 6.025], [6.018, 4.027, 7.399], [5.983, 6.019, 8.776], [4.012, 6.003, 10.103], [0.01, 0.004, 11.541], [1.975, 7.981, 12.879], [1.997, 1.998, 14.183], [0.005, 1.992, 15.519], [0.03, 3.994, 11.51], [1.976, 4.005, 12.867], [1.991, 5.992, 14.204], [0.028, 5.996, 15.553], [3.986, 7.967, 11.51], [6.015, 0.027, 12.849], [5.993, 1.971, 14.21], [3.989, 1.992, 15.512], [3.965, 4.02, 11.477], [6.016, 3.967, 12.846], [6.0, 6.019, 14.213], [3.968, 5.997, 15.537], [8.001, 7.996, 16.854], [2.001, 7.996, 18.174], [1.999, 2.0, 19.49], [7.988, 1.998, 20.798], [7.989, 7.99, 22.115], [1.998, 7.99, 23.432], [1.998, 1.998, 24.751], [7.99, 1.998, 26.068], [7.988, 7.989, 27.382], [1.994, 7.989, 28.695], [1.99, 1.992, 30.01], [8.0, 1.996, 31.348], [7.995, 3.989, 16.846], [2.001, 3.989, 18.164], [1.999, 5.991, 19.479], [7.989, 5.992, 20.795], [7.989, 3.996, 22.115], [1.998, 3.995, 23.433], [1.998, 5.993, 24.751], [7.989, 5.992, 26.066], [7.99, 3.996, 27.385], [1.994, 3.997, 28.704], [1.989, 5.998, 30.02], [7.995, 5.995, 31.359], [3.985, 7.994, 16.844], [5.99, 7.991, 18.154], [5.991, 1.998, 19.475], [3.998, 1.998, 20.8], [3.996, 7.99, 22.115], [5.993, 7.99, 23.434], [5.992, 1.998, 24.751], [3.996, 1.998, 26.071], [3.998, 7.99, 27.388], [5.996, 7.991, 28.709], [6.001, 1.998, 30.029], [3.986, 1.994, 31.311], [3.99, 3.991, 16.836], [5.99, 3.994, 18.152], [5.992, 5.992, 19.474], [3.996, 5.992, 20.796], [3.997, 3.996, 22.116], [5.993, 3.996, 23.434], [5.992, 5.992, 24.75], [3.996, 5.992, 26.07], [3.996, 3.996, 27.391], [5.996, 3.995, 28.709], [6.002, 5.993, 30.03], [3.992, 5.997, 31.321]]}, "run_times": ["r²SCAN+rVV10 relaxation of a strained layer in VASP, 2 runs (4 to 32 atoms): 81 to 1,120 s each on 16 vCPUs (AMD EPYC, Intel Xeon).", "r²SCAN and HSE06 levels of a strained layer in VASP, 2 runs (4 to 32 atoms): 28 to 1,381 s each on 16 vCPUs (AMD EPYC, Intel Xeon).", "r²SCAN levels of a strained layer, without and with spin–orbit coupling, in VASP, 2 runs (4 to 32 atoms): 25 to 457 s each on 16 vCPUs (AMD EPYC, Intel Xeon).", "r²SCAN relaxation of the superlattice in VASP (96 atoms): 339 s on 60 vCPUs (AMD EPYC)."]}